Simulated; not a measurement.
{"formula": "Sr2MgPt4Al3", "space_group": "P-4m2", "property": "electric field gradients and quadrupole couplings", "method": {"name": "r²SCAN", "program": "dft", "known_error": "These runs use's own PAW data, which differ from the ground state's."}, "notes": ["The gradients are for atoms at rest. Vzz is the tensor's principal value of largest size. A coupling is the size of eQVzz/h, for the isotope's tabulated quadrupole moment Q (Stone, IAEA, INDC(NDS)-0833, 2021). A site's number counts its element's sites in the structure's order.", "Spin–orbit coupling is left out, which can move the gradients at and beside Pt. In our tests it moved some heavy elements' by next to nothing, and Bi's in Bi₂Se₃ by over half.", "At Sr, Mg, Al1 and Al2, a coarser mesh of k-points may change the gradient by up to a quarter, or by 0.04 × 10²¹ V/m² where it is small."], "caution": "Some of these results are doubtful; see the notes after them.", "values": {"sites": {"Sr": {"Vzz_1e21_V_per_m2": -1.83, "asymmetry": 0.97, "isotope": "87Sr", "quadrupole_coupling_size_MHz": 13.5, "highest_NQR_line_MHz": 2.07}, "Mg": {"Vzz_1e21_V_per_m2": 1.11, "asymmetry": 0.0, "isotope": "25Mg", "quadrupole_coupling_size_MHz": 5.33, "highest_NQR_line_MHz": 1.6}, "Pt1": {"Vzz_1e21_V_per_m2": 20.1, "asymmetry": 0.0, "Vzz_axis": "along c"}, "Pt2": {"Vzz_1e21_V_per_m2": 18.8, "asymmetry": 0.0, "Vzz_axis": "along c"}, "Pt3": {"Vzz_1e21_V_per_m2": 16.3, "asymmetry": 0.81, "Vzz_axis": "at right angles to c"}, "Al1": {"Vzz_1e21_V_per_m2": 0.27, "asymmetry": 0.0, "isotope": "27Al", "quadrupole_coupling_size_MHz": 0.952, "highest_NQR_line_MHz": 0.286}, "Al2": {"Vzz_1e21_V_per_m2": -1.01, "asymmetry": 0.07, "isotope": "27Al", "quadrupole_coupling_size_MHz": 3.58, "highest_NQR_line_MHz": 1.07}}}, "structure": {"cell": {"a": 4.416, "c": 10.324}, "sites": [["Sr", "2g", 0, 0.5, 0.258], ["Mg", "1a", 0, 0, 0], ["Pt", "1c", 0.5, 0.5, 0.5], ["Pt", "1d", 0, 0, 0.5], ["Pt", "2g", 0, 0.5, 0.8624], ["Al", "1b", 0.5, 0.5, 0], ["Al", "2g", 0, 0.5, 0.6169]], "relaxed_in": "r²SCAN", "starting_structure": "a calculated one from the Alexandria database"}, "ground_state": {"method": "r²SCAN", "program": "dft", "energy_above_hull_meV_per_atom": 3, "magnetic_order": "none"}, "notes_on_the_results": {"notes": ["By Löwdin's projections in the DFT code, Pt1's d orbitals hold 9.10 electrons, and dxy + dx²−y² − (dxz + dyz)/2 − dz² is −0.09, with z along the axis of Vzz; Pt2's d orbitals hold 9.10 electrons, and dxy + dx²−y² − (dxz + dyz)/2 − dz² is −0.08, with z along the axis of Vzz; Pt3's d orbitals hold 9.22 electrons, and dxy + dx²−y² − (dxz + dyz)/2 − dz² is −0.12, with z along the axis of Vzz. These counts move charge from anions to cations, so they compare only between sites with like neighbours, and to about 0.03 electron. A positive imbalance makes Vzz more positive, but uneven p orbitals, which aren't counted, often outweigh it.", "The gradient at Pt1, Pt2 and Pt3 is what is left of large parts that cancel.", "We haven't compared a gradient at Pt1, Pt2 and Pt3 with measurement, so the known error doesn't cover it.", "Where the asymmetry is near 1, Vzz's sign and axis say little."]}, "run_times": {"this_property": ["r²SCAN single point with electric field gradients (10 atoms, 1,960 k-points): 2.1 min on 4 vCPUs (Intel Xeon).", "r²SCAN single point with electric field gradients on a coarser k-mesh as a check (10 atoms, 968 k-points): 1.8 min on 4 vCPUs (Intel Xeon).", "r²SCAN single point (10 atoms, 432 k-points): 30 s on 4 vCPUs (AMD EPYC).", "Together these used 18 vCPU-minutes."]}}